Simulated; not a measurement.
{"formula": "Sr8Zn2Ga", "space_group": "C2/m", "property": "orbital make-up of the electronic states", "method": {"name": "r²SCAN, with Löwdin's projections of the states", "program": "our DFT code", "known_error": "In our tests on 61 crystals, our DFT code and VASP agreed within 0.05 eV on a centre and 1 point on a share nine times in ten, but another choice of orbitals often changes a share by 10 to 60% of itself, and typically moves a centre by 0.1 eV, or by 0.3 for an early metal's d and 0.7 for a metal's p."}, "notes": ["Our DFT code projects the states on free atoms' orbitals, made orthogonal by Löwdin's method, and our own script averages over energy, so counts and shares are approximate.", "The remaining notes are on the crystal's structure and ground state.", "r²SCAN can give a metal moments that are too large, or that the real one lacks, and can choose the wrong order."], "values": {"filled_shells": null, "shares_at_the_fermi_level_percent": null}, "structure": {"cell": {"a": 20.482, "b": 5.702, "c": 7.814, "beta": 106.42}, "sites": [["Sr", "4i", 0.0909, 0, 0.4353], ["Sr", "4i", 0.1661, 0, 0.9698], ["Sr", "4i", 0.292, 0, 0.6742], ["Sr", "4i", 0.4647, 0, 0.1977], ["Zn", "4i", 0.3137, 0, 0.2821], ["Ga", "2a", 0, 0, 0]], "relaxed_in": "r²SCAN", "starting_structure": "a calculated one from the Alexandria database"}, "ground_state": {"method": "r²SCAN", "program": "our DFT code", "energy_above_hull_meV_per_atom": 50, "magnetic_order": "ferromagnetic"}, "notes_on_the_results": {"notes": ["A run for this analysis departs from the ground state's: a moment differs by 0.31 μB. So one of the two isn't converged, or they are in different states. For that reason its figures, which follow, don't count as the crystal's values. Filled states per atom, of the shells that this analysis covers, with their centre, and in brackets their mean energies around the 10% and the 90% mark: Zn 3d, 10.0 electrons at −6.95 eV (−7.00 to −6.92); Ga 4s, 1.7 electrons at −5.58 eV (−5.83 to −3.13); Ga 4p, 3.7 electrons at −0.90 eV (−1.91 to −0.19). Energies are from the Fermi level, and states are counted down to −17 eV. A shell may have gaps between its marks, and a little weight in a distant band can pull either one far out.", "A run for this analysis departs from the ground state's: a moment differs by 0.31 μB. So one of the two isn't converged, or they are in different states. For that reason its figures, which follow, don't count as the crystal's values. States at the Fermi level, per eV and per atom of each element: Sr 4d 0.545, Zn 3d 0.002, Ga 4s 0.012 and Ga 4p 0.454. So the states there are 68% Sr 4d, 7% Ga 4p and 24% in other orbitals. The d shell of Sr is wide enough to take in part of its neighbours' states, so its share can be too high. All the states, of both spins, per eV and atom: 0.580 at the Fermi level. Below it they average 1.201 over 0.3 eV and 0.714 over 1.5 eV, and above it 0.850 and 0.876. Averaged over about 0.1 eV, the curve that gives those means has 1.203 at its own Fermi level, so the figures at the Fermi level depend much on how the states are smeared and sampled. Within 1.5 eV of the Fermi level, and averaged over about 0.1 eV, that density is highest (1.31) at −0.05 eV, and stays above half of that from −0.62 to +0.58 eV. It is lowest (0.33) at −1.20 eV."]}, "run_times": {"this_property": ["Our DFT code, r²SCAN single point with density of states, 8 runs (11 atoms, 1,296-point k-mesh for the density of states, spin-polarised): from 4.8 min (245 k-points) to 17 min (700 k-points) on 16 vCPUs (AMD EPYC), summing to 87 min.", "Of these, the runs added for the analysis of the shells (methods run: r²SCAN) used 13 vCPU-hours.", "Of these, the runs added for the analysis of the Fermi level (methods run: r²SCAN) used 10 vCPU-hours.", "A calculation may also rest on runs that weren't added for it."]}}